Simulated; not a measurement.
{"formula": "Cd2Zn2SF6", "space_group": "Fd-3m", "property": "spin–orbit splittings at the band edges", "method": {"name": "r²SCAN with spin–orbit coupling", "program": "dft", "known_error": "In our tests on 11 semiconductors with no atom heavier than tellurium, r²SCAN's split-off energies were typically 5% under the measured ones (in Carrier and Wei, arXiv:cond-mat/0403409), while its gaps are usually too narrow, and its spin splittings have had only one test against measurement (Sakano et al., arXiv:1205.3005)."}, "notes": ["The bands, and so the gap, were made self-consistent with spin–orbit coupling, with no atom moved.", "The crystal has an inversion, which with time reversal keeps every level twofold, so no band's spins are split.", "The remaining notes are on the crystal's structure and ground state.", "The gap of a halide in r²SCAN is typically 25 to 35% too narrow, by our tests."], "caution": "Some of these results are doubtful; see the notes after them.", "values": {"r²SCAN_gap_without_the_coupling_eV": 3.65, "r²SCAN_gap_with_the_coupling_eV": 3.63, "valence_top_at": "Γ", "conduction_bottom_at": "Γ", "valence_spin_splitting_meV": 0, "valence_spin_splitting_coefficient_α_eV_Å": 0, "conduction_spin_splitting_meV": 0, "conduction_spin_splitting_coefficient_α_eV_Å": 0}, "structure": {"origin_choice": 2, "cell": {"a": 10.741}, "sites": [["Cd", "16c", 0, 0, 0], ["Zn", "16d", 0.5, 0.5, 0.5], ["S", "8a", 0.125, 0.125, 0.125], ["F", "48f", 0.4261, 0.125, 0.125]], "relaxed_in": "r²SCAN", "starting_structure": "a calculated one from the Open Quantum Materials Database"}, "ground_state": {"method": "r²SCAN", "program": "dft", "energy_above_hull_meV_per_atom": 47, "magnetic_order": "none"}, "notes_on_the_results": {"notes": ["Without the coupling, the valence edge at Γ is a threefold level. With it, the second pair of levels there lies 27 meV lower than the first, and the third 27 meV lower. The closest fit to one threefold level has a split-off energy of 27 meV, with the reverse of the coupling's sign in p orbitals. That doesn't count as a value, since without the coupling another level lies only 209 meV beyond it, and may be among those pairs.", "Without the coupling, the conduction edge isn't a threefold level that lies clear of the other bands, so it gets no split-off energy."]}, "run_times": {"this_property": ["r²SCAN+SOC single point with band energies (22 atoms, 3×3×3 k-mesh, with a search for the band edges over many further k-points): 19 s on 16 vCPUs (Intel Xeon)."]}}